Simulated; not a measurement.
{"formula": "Sr2LaAg2", "space_group": "P4/mbm", "property": "orbital make-up of the electronic states", "method": {"name": "r²SCAN, with Löwdin's projections of the states", "program": "our DFT code", "known_error": "In our tests on 61 crystals, our DFT code and VASP agreed within 0.05 eV on a centre and 1 point on a share nine times in ten, but another choice of orbitals often changes a share by 10 to 60% of itself, and typically moves a centre by 0.1 eV, or by 0.3 for an early metal's d and 0.7 for a metal's p."}, "notes": ["Our DFT code projects the states on free atoms' orbitals, made orthogonal by Löwdin's method, and our own script averages over energy, so counts and shares are approximate.", "A shell's centre is the mean energy of the middle 80% of its filled states, over all its element's atoms, and its marks are the means around their 10% and 90% points. Its count includes its share of the bonds, so a formally empty shell has one too.", "Energies are from the Fermi level, and states are counted down to −12 eV, or −17 for La 5d. A shell may have gaps between its marks, so its centre is a mean and needn't be a level. Weight in a distant band can pull a mark far out, and the centre too.", "Densities of states are of both spins, and are converged to about 5%, except beside narrow peaks and in dips. Those at the Fermi level are averaged over about 0.1 eV, so beside a steep edge they take in its tail.", "The rest of the states lies in shells that aren't named, such as most elements' outer s, or in no orbital, as between the atoms. Most metals' empty p shells aren't projected on, so their neighbours' counts and shares take in part of that weight.", "The empty d shell of Sr is projected on for the shares, and not for the counts.", "The d shells of Sr and La are wide enough to take in part of the neighbours' states, so their weight in the filled states and at the Fermi level can be too high.", "The f shell of La is empty in the free atom, so its count is mixed in from other states, and its weight in the filled states and at the Fermi level depends much on the projection."], "structure": {"cell": {"a": 8.294, "c": 4.807}, "sites": [["Sr", "4g", 0.1683, 0.6683, 0], ["La", "2b", 0, 0, 0.5], ["Ag", "4h", 0.3765, 0.8765, 0.5]], "relaxed_in": "r²SCAN", "starting_structure": "a calculated one from the Alexandria database"}, "values": {"filled_shells": {"La 5d": {"electrons_per_atom": 2.6, "centre_eV": -1.06, "lower_mark_eV": -3.7, "upper_mark_eV": -0.1}, "La 4f": {"electrons_per_atom": 0.1, "centre_eV": -1.48, "lower_mark_eV": -5.0, "upper_mark_eV": 0.0}, "Ag 4d": {"electrons_per_atom": 9.9, "centre_eV": -5.03, "lower_mark_eV": -5.4, "upper_mark_eV": -4.7}}, "states_at_the_fermi_level_per_eV_per_atom": 0.89, "mean_states_per_eV_per_atom_in_ranges_from_the_fermi_level": {"−1.5 to 0 eV": 0.6, "−0.3 to 0 eV": 0.73, "0 to 0.3 eV": 0.93, "0 to 1.5 eV": 2.14}, "shares_at_the_fermi_level_percent": {"La 5d": 41, "Sr 4d": 26, "La 4f": 4, "Ag 4d": 1, "the rest": 28}, "states_at_the_fermi_level_per_eV_per_atom_of_its_element": {"Sr 4d": 0.57, "La 5d": 1.83, "La 4f": 0.16, "Ag 4d": 0.028}}, "ground_state": {"method": "r²SCAN", "program": "our DFT code", "energy_above_hull_meV_per_atom": 56, "magnetic_order": "none"}, "notes_on_the_results": {"notes": ["Within 1.5 eV of the Fermi level the density of states, per eV and atom and averaged over about 0.1 eV, is highest (8.41) at the upper end of that range. Within 1.5 eV of the Fermi level it is lowest (0.28) at −0.90 eV."]}, "run_times": {"this_property": ["Our DFT code, r²SCAN single point with density of states, 2 runs (10 atoms, 200 k-points, 896-point k-mesh for the density of states): 25 to 27 s each on 16 vCPUs.", "Of these, the runs added for the analysis of the shells (methods run: r²SCAN) used 6.7 vCPU-minutes.", "Of these, the runs added for the analysis of the Fermi level (methods run: r²SCAN) used 7.2 vCPU-minutes.", "A calculation may also rest on runs that weren't added for it."]}}